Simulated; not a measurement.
{"formula": "Ba2AuSn3", "space_group": "Fmmm", "property": "Bader charges", "method": {"name": "r²SCAN, with Bader's analysis of the density", "program": "our DFT code", "known_error": "In our tests on over 100 crystals, our DFT code's and VASP's mean charges of an element differed by 0.01 e in the median, and by about 0.3 e at most, in perchlorates, where our DFT code's match a calculation with all the electrons."}, "notes": ["A Bader charge is not an oxidation state: in a salt it's usually smaller, and in an alloy it also counts how the atoms share the space.", "Our own script averages the atoms' charges, and gives any maximum of the density on a bond between two like atoms of a non-metal or metalloid to those atoms.", "Electrons between the atoms, as in an electride, count as an atom's unless the density has a maximum there.", "The values leave out spin–orbit coupling."], "values": {"mean_charges_e": {"Ba": 1.31, "Au": -1.02, "Sn": -0.53}, "mean_basin_volumes_Å3": {"Ba": 30.1, "Au": 34.0, "Sn": 36.2}}, "structure": {"cell": {"a": 9.613, "b": 10.168, "c": 16.61}, "sites": [["Ba", "8f", 0.25, 0.25, 0.25], ["Ba", "8h", 0, 0.2465, 0], ["Au", "8i", 0, 0, 0.3333], ["Sn", "8i", 0, 0, 0.171], ["Sn", "16n", 0.2424, 0, 0.4146]], "relaxed_in": "r²SCAN", "starting_structure": "a calculated one from the Open Quantum Materials Database"}, "ground_state": {"method": "r²SCAN", "program": "our DFT code", "energy_above_hull_meV_per_atom": 0, "magnetic_order": "none"}, "run_times": {"this_property": ["Our DFT code, r²SCAN single point with Bader charges (12 atoms, 200 k-points): 59 s on 4 vCPUs (AMD EPYC)."]}}